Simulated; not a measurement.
{"formula": "Ba3Ti2S7", "space_group": "I4/mmm", "property": "effective masses", "method": {"name": "r²SCAN without spin–orbit coupling or phonons, as the bare bands' conductivity masses, averaged over each edge's carriers at 300 K", "program": "The DFT code and BoltzTraP2 26.3.1"}, "notes": ["A carrier's mass is the harmonic mean over directions.", "The distance to the next band is the least at one k-point, among the states within 0.1 eV of the edge.", "Values are capped at 50 mₑ. A heavier mass is only rough, and the interpolation's noise can make it far too light.", "Coordinates of k are in the reciprocal axes of the conventional cell."], "caution": "Some of these results are doubtful; see the notes after them.", "values": {"electron_mass_mₑ": 0.25, "electron_masses_by_direction_mₑ": {"in the ab plane": 0.17, "along c": "over 50"}, "electron_density_of_states_mass_mₑ": 0.74, "effective_density_of_conduction_states_at_300_K_per_cm3": 1.6e+19, "conduction_bottom_at": "Γ", "distance_to_the_next_conduction_band_eV": 0.02, "hole_mass_mₑ": 0.96, "hole_masses_by_direction_mₑ": {"in the ab plane": 0.74, "along c": 2.4}, "hole_density_of_states_mass_mₑ": 2.2, "effective_density_of_valence_states_at_300_K_per_cm3": 8.5e+19, "valence_top_at": "zone-boundary point k = (0.5, 0.5, 0)", "distance_to_the_next_valence_band_eV": 0.0}, "structure": {"cell": {"a": 4.796, "c": 25.34}, "sites": [["Ba", "2a", 0, 0, 0], ["Ba", "4e", 0, 0, 0.1812], ["Ti", "4e", 0, 0, 0.4015], ["S", "2b", 0, 0, 0.5], ["S", "4e", 0, 0, 0.3058], ["S", "8g", 0, 0.5, 0.0951]], "relaxed_in": "r²SCAN", "starting_structure": "a calculated one from the Alexandria database"}, "ground_state": {"method": "r²SCAN", "program": "dft", "energy_above_hull_meV_per_atom": 38, "magnetic_order": "none"}, "notes_on_the_results": {"notes": ["Electrons, whose edge lies at Γ: 0.17 mₑ in the ab plane and 1900 along c, with a harmonic mean of 0.25. Their density-of-states mass, with all bands and valleys, is 0.74 mₑ. At the edge's own wavevector, the next band lies 0.04 eV higher. Among the states within 0.1 eV of the edge, that vertical distance falls to about 0.02 eV.", "HSE06 puts the valence top at zone-boundary point k = (0.5, 0.5, 0.5), so the holes' masses may differ from these.", "The gap of these bands, 0.11 eV, is well under HSE06's with spin–orbit coupling, 0.58, so a light band's mass is probably too light.", "The remaining notes are on the crystal's structure and ground state.", "In r²SCAN, a gap as narrow as this crystal's is often half the real one, or less."], "on_the_method": {"known_error": "These bands' gap is far from HSE06's, which our tests don't cover, and a light band's mass can then be off by a factor of two or more."}}, "run_times": {"this_property": ["r²SCAN single point with band energies, 2 runs (12 atoms, 100 k-points): 9 s (bands at 1 k-point) and 14 s (bands at 30 k-points) on 4 vCPUs (AMD EPYC).", "r²SCAN single point with band energies, 5 runs (12 atoms, 100 k-points): from 14 s (bands at 189 k-points) to 25 s (bands at 320 k-points) on 16 vCPUs (AMD EPYC), summing to 88 s.", "BoltzTraP2, band interpolation and Boltzmann transport (12 atoms, 6 bands, 513 irreducible k-points): 17 s on 4 vCPUs (AMD EPYC).", "Together these used 26 vCPU-minutes."]}}